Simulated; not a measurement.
{"formula": "CaAl2Te4", "space_group": "P4/nbm", "property": "infrared spectrum", "method": {"name": "r²SCAN+rVV10, from the harmonic vibrations at Γ and the Born charges, with the response to a field in r²SCAN", "program": "dft", "known_error": "In our tests of r²SCAN on 200 measured infrared and Raman lines of 41 crystals, half of the frequencies were within 1.6% and nine in ten within 7%, soft ones worst, but no intensity was compared with a measurement."}, "notes": ["By symmetry, the optical modes are 2A1g + B1g + 4B2g + 6Eg, seen in Raman spectra alone; 4A2u + 5Eu, seen in infrared spectra alone; and A1u + 2A2g + 2B1u + B2u, seen in neither.", "Only a few kinds of bond are examined in naming a mode's motion, so it may also stretch others.", "The lines are at their harmonic, transverse frequencies. Stability away from Γ wasn't calculated. Intensities are areas, averaged over directions and for a mole of the formula as it's written. A relative one has the largest as 100, and is null where symmetry forbids the line. Brackets give the direction of the field that is absorbed. Only the main shares of the kinetic energy are given.", "The values leave out spin–orbit coupling.", "The remaining notes are on the crystal's structure and ground state.", "The gap in r²SCAN+rVV10 is typically 20 to 30% too narrow, by our tests.", "With spin–orbit coupling a gap in r²SCAN+rVV10 is usually too narrow, so it needn't be nearer the real one than the gap without."], "values": {"infrared_active_lines": 9, "strongest_line_cm-1": 289, "its_intensity_km_per_mol": 939, "total_intensity_km_per_mol": 2352, "highest_polar_longitudinal_frequency_cm-1": 373, "lines": [{"frequency_cm-1": 46, "symmetry": "B2u", "relative_intensity": null, "raman_active": false, "kinetic_energy": "Te 100%"}, {"frequency_cm-1": 57, "symmetry": "A2g", "relative_intensity": null, "raman_active": false, "kinetic_energy": "Te 68%, Ca 32%"}, {"frequency_cm-1": 70, "symmetry": "Eg", "relative_intensity": null, "raman_active": true, "kinetic_energy": "Te 85%"}, {"frequency_cm-1": 71, "symmetry": "B1g", "relative_intensity": null, "raman_active": true, "kinetic_energy": "Te 100%"}, {"frequency_cm-1": 72, "symmetry": "B2g", "relative_intensity": null, "raman_active": true, "kinetic_energy": "Te 90%"}, {"frequency_cm-1": 73, "symmetry": "Eu (⊥ c)", "relative_intensity": 1, "raman_active": false, "kinetic_energy": "Te 89%"}, {"frequency_cm-1": 80, "symmetry": "Eg", "relative_intensity": null, "raman_active": true, "kinetic_energy": "Te 92%"}, {"frequency_cm-1": 84, "symmetry": "Eu (⊥ c)", "relative_intensity": 2, "raman_active": false, "kinetic_energy": "Te 78%, Ca 16%"}, {"frequency_cm-1": 87, "symmetry": "Eg", "relative_intensity": null, "raman_active": true, "kinetic_energy": "Te 84%"}, {"frequency_cm-1": 89, "symmetry": "A2g", "relative_intensity": null, "raman_active": false, "kinetic_energy": "Ca 68%, Te 32%"}, {"frequency_cm-1": 91, "symmetry": "A1u", "relative_intensity": null, "raman_active": false, "kinetic_energy": "Te 100%"}, {"frequency_cm-1": 93, "symmetry": "A2u (∥ c)", "relative_intensity": 6, "raman_active": false, "kinetic_energy": "Ca 56%, Te 38%"}, {"frequency_cm-1": 118, "symmetry": "B2g", "relative_intensity": null, "raman_active": true, "kinetic_energy": "Te 90%"}, {"frequency_cm-1": 121, "symmetry": "A2u (∥ c)", "relative_intensity": 4, "raman_active": false, "kinetic_energy": "Te 62%, Ca 36%"}, {"frequency_cm-1": 122, "symmetry": "B1u", "relative_intensity": null, "raman_active": false, "kinetic_energy": "Te 100%"}, {"frequency_cm-1": 123, "symmetry": "Eg", "relative_intensity": null, "raman_active": true, "kinetic_energy": "Ca 86%"}, {"frequency_cm-1": 123, "symmetry": "Eu (⊥ c)", "relative_intensity": 55, "raman_active": false, "kinetic_energy": "Ca 77%, Te 23%"}, {"frequency_cm-1": 136, "symmetry": "A1g", "relative_intensity": null, "raman_active": true, "kinetic_energy": "Te 100%"}, {"frequency_cm-1": 150, "symmetry": "A1g", "relative_intensity": null, "raman_active": true, "kinetic_energy": "Te 100%"}, {"frequency_cm-1": 152, "symmetry": "B1u", "relative_intensity": null, "raman_active": false, "kinetic_energy": "Te 100%"}, {"frequency_cm-1": 263, "symmetry": "Eu (⊥ c)", "relative_intensity": 8, "raman_active": false, "kinetic_energy": "Al 89%", "motion": "stretches Al–Te"}, {"frequency_cm-1": 264, "symmetry": "Eg", "relative_intensity": null, "raman_active": true, "kinetic_energy": "Al 86%", "motion": "stretches Al–Te"}, {"frequency_cm-1": 289, "symmetry": "B2g", "relative_intensity": null, "raman_active": true, "kinetic_energy": "Al 90%", "motion": "stretches Al–Te"}, {"frequency_cm-1": 289, "symmetry": "A2u (∥ c)", "relative_intensity": 100, "raman_active": false, "kinetic_energy": "Al 90%", "motion": "stretches Al–Te"}, {"frequency_cm-1": 310, "symmetry": "Eu (⊥ c)", "relative_intensity": 75, "raman_active": false, "kinetic_energy": "Al 85%", "motion": "stretches Al–Te"}, {"frequency_cm-1": 337, "symmetry": "Eg", "relative_intensity": null, "raman_active": true, "kinetic_energy": "Al 85%", "motion": "stretches Al–Te"}, {"frequency_cm-1": 352, "symmetry": "B2g", "relative_intensity": null, "raman_active": true, "kinetic_energy": "Al 90%", "motion": "stretches Al–Te"}, {"frequency_cm-1": 373, "symmetry": "A2u (∥ c)", "relative_intensity": 0, "raman_active": false, "kinetic_energy": "Al 93%", "motion": "stretches Al–Te"}]}, "structure": {"origin_choice": 2, "cell": {"a": 8.08, "c": 6.703}, "sites": [["Ca", "2a", 0.25, 0.25, 0], ["Al", "2c", 0.75, 0.25, 0], ["Al", "2d", 0.75, 0.25, 0.5], ["Te", "8m", 0.0725, 0.9275, 0.2474]], "relaxed_in": "r²SCAN+rVV10", "starting_structure": "a calculated one, made by putting other elements into a structure from the Materials Project or the Crystallography Open Database and relaxing it with the learned potential PET-OMat"}, "ground_state": {"method": "r²SCAN+rVV10", "program": "dft", "energy_above_hull_meV_per_atom": 7, "magnetic_order": "none"}, "notes_on_the_results": {"notes": ["The Born charges, as means over directions and each element's atoms, are 2.66 for Ca, 2.52 for Al and −1.92 for Te. A line's dipole needn't follow from the mean Born charges, since their principal values run from 1.86 to 3.05 for Ca, from 2.09 to 3.93 for Al and from −2.37 to −1.63 for Te."]}, "run_times": {"this_property": ["r²SCAN+rVV10 finite-difference Γ-point phonons with their ground state (14 atoms, 36 k-points): 48 s on 16 vCPUs (AMD EPYC).", "r²SCAN DFPT permittivity and Born charges with their ground state (14 atoms, 36 k-points, further k-points of its own for the field's response): 37 s on 16 vCPUs (AMD EPYC).", "Together these used 23 vCPU-minutes."]}}